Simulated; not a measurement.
{"film": "amorphous In–Sn oxide (In:Sn = 9:1)", "defect": "one added H", "series": "Added H atoms in amorphous In–Sn oxide (In:Sn = 9:1), from site to site", "method": "Plane-wave PAW DFT in our DFT code, at the one k-point (¼, ¼, ¼) and at the film's own fixed lattice. r²SCAN found the structures, with the middle of a smooth cutoff at 330 eV in the searches and then at 540 eV. HSE06, DD-PBE0 and HISS are single points at those structures, at 510 eV. DD-PBE0 has 1/ε∞ = 0.242 of exact exchange, by the film's calculated ε∞, and HISS is a double range-separated hybrid. An even number of electrons was relaxed without spin, and then tested for a lower magnetic state in r²SCAN, but in the hybrids only at saddles with a narrow gap. \"HSE06, relaxed\" is no single point, but has each structure converged again in HSE06. At each charge DFT relaxed starting structures about the site, and for a full shell that stayed there a learned potential proposed more. The lowest form at the site was taken, which needn't be the lowest in the cell. Where hops were searched, it then settled, step by step, into any lower minimum that it reaches with its electrons kept, either over less than 0.2 eV or, if that minimum is no hop away, by a way no higher than its lowest hop. Values are for the settled form unless they say otherwise. H was searched throughout one sphere, of radius 3.5 Å about an O, so its forms lie at different places. At +1 it's a hydroxyl. At −1 it was searched as H⁻ on metal, and separately as a hydroxyl beside two electrons that metals trap within 4.2 Å of the H, and a level takes the lower of those in each method unless it says otherwise. That second search mostly began by drawing two metals together as the O between them made way, or by making room for a lone pair on any Sn, Sb or Ge. It had no learned potential, hops or settling, so how fast its form arises is unknown, and charge 0 wasn't started from it. A hop moves an O or H by over 1.5 Å to another site, or changes what an H is bonded to. It keeps any trapped electrons at every minimum and saddle on its way, and in r²SCAN has a barrier back of at least 0.15 eV. Its barrier is r²SCAN's highest saddle over the start, with no zero-point energy or correction for images. Where it has several, those within 0.1 eV of that one were tested too, and some lower ones, as where its prefactor is large. Its rate adds the waiting time over any of them that lengthens the wait by a quarter or more in some method. An untested one may still be the slowest. A rate is along that one way, and counts no time in any minimum but the start. A hop's end may fall further. A single hop may be undone, so these aren't the activation energies of diffusion. Climbing-image nudged elastic bands (NEBs) ran towards the likeliest neighbouring minima. A saddle was sought at each hump, and any that converged was relaxed down both sides, until saddles, or NEBs with no hump, joined the two ends, or a few rounds had run. The lowest hops found are given, with each sort of end in turn. Rates are from harmonic transition-state theory with quantum modes and no thermal expansion, times Skodje and Truhlar's tunnelling factor for a parabolic barrier. A prefactor is one saddle's rate divided by exp(−barrier/kT), so it includes the zero-point energy, which the barrier leaves out. Every method's rate has r²SCAN's prefactor, in which any other mode within 15 cm⁻¹ of zero counts as 15. The modes are the whole cell's, at the lower cutoff. Structures and charges are r²SCAN's. A metal counts as bonded to O and to H within 2.65 and 2.45 Å for In and 2.6 and 2.35 Å for Sn. A bond to O is broken or made if it passes that by 0.15 Å on both sides. Coordinates are in Å from the O, the vacant site, the H or the middle of two H.", "film's_making": "The film is modelled by 6 cubic and periodic cells of 153 atoms, with no surface and no hydrogen of their own. They're fully oxidised (In at +3, Sn at +4), so no cation dopes them, and they have no carriers. A learned potential cooled each from a melt, at 30 K/ps from 1,900 to 700 K, at no pressure. Its cations began mixed at random, and cells so small can't show whether they would separate. 6 more of this film's cells were dropped for beginning to crystallise. r²SCAN relaxed the cells to zero pressure, though a cube keeps a shear stress, mostly of 1 to 2 GPa, and aged them: it put a vacancy (neutral, and +2) or a proton at each O, or a hydride beside each metal atom, relaxed, undid that and relaxed again, and kept forms that were over 0.04 eV lower with no O–O or metal–metal bond. A wider search can still find lower ones. A sputtered or ALD film isn't made so, and its structure may differ.", "known_errors": "A random sample of defects was repeated, across some tens of amorphous oxides of In or Sn with various other cations. At the same structures, 55 r²SCAN barriers differed in VASP by 0.04 eV (root mean square; 5% of their mean). Against the RPA at the same structures, 227 barriers differed by 14% of their mean in r²SCAN, 8% in HSE06, 7% in DD-PBE0 and 18% in HISS (root mean squares). On average r²SCAN's were 7% lower, and HISS's 7% higher. The following tests are of the same methods in amorphous In–Ga–Zn oxides, and not in this film. At 34 sites r²SCAN's search was repeated with twice the effort and another seed. Of their 50 lowest barriers, 37 stayed within 0.05 eV. The rest moved by a median of 24%, and three several-fold, mostly as the defect began in another form. At the full cutoff and with opposite finite differences, 12 hops' r²SCAN prefactors moved by 0.08 of a decade (root mean square; 20%), but the harmonic approximation itself wasn't tested. Converged again in cells eight times as large, in r²SCAN at the lower cutoff, 61 barriers moved by 0.10 eV (root mean square; 12% of their mean), and most where the defect rearranges the film widely. Nine more had saddles whose filled level lay over r²SCAN's conduction edge or within 0.3 eV of it, and at least four of those ionised. Even with their electrons kept at the defect, the nine fell by 25% on average (17% in HSE06 at those structures), and two by over 75%. ", "lab_check": "Nothing that this method gives for defects in this film has been checked against measurements. Against six measured amorphous oxides with Sn or Mg, HSE06's gaps were on average 31% too narrow, and HISS's and DD-PBE0's 12 and 15% off (root mean squares). What follows is of the same method in oxides of In, Ga and Zn alone. We found no measurement of single hops in a film, or of H⁻'s, so only H⁺'s long-range diffusion was tested. For H⁺ in crystalline In₂O₃, HSE06's diffusivity at 450 °C was 6 times the measured one, within our bar of 30 times, but its activation energy was 44% (0.21 eV) too high, which misses our bar of 25%. In amorphous InGaZnO₄, HSE06's diffusivity (a geometric mean of eight cells) was off from four measured ones by a factor of 12 (from the logarithms' root mean square), within the bar of 30, being about 12 times too low at 100 °C and 19 times too high at 400. Its activation energy was 54% (0.44 eV) over the slope through those four, which misses the bar of 25%, and the other methods' were 46 to 68% over. The search was widened after the first comparison, in which HSE06 had a factor of 14 and 61%. The four are from one study, by way of a later paper's figure, of films rich in H whose ratio we took to be 1:1:1, and don't lie on one line: deuterium's slope up to 200 °C is 0.89 eV, and H's from 300 °C is 1.29. In crystalline ZnO, where we set no bar as measured slopes disagree, HSE06's diffusivity at 300 °C was about 85 times two measured ones, which traps may lower. Models of films' anneals and transistors' drift that were built on like calculations have missed their tests against measurements.", "cell": {"atoms": "In54 Sn6 O93", "side_Å": 12.55, "film's_density_g/cm³": 6.94}, "site": "cell 5, site 148, an O that was chosen at random, apart from its cell's others", "charges": [{"charge": "+1", "start": {"hydrogen_is": "a hydroxyl", "hydrogen": [{"nearest_O_Å": 0.979, "next_O_Å": 1.99, "between_those_O_Å": 2.96, "nearest_O's_metals": "In at 2.21 Å (6 O), In at 2.23 Å (6 O), In at 2.25 Å (6 O)", "Bader_charge_e": 0.59}]}, "search": "15 relaxations at neighbouring places, 30 NEBs and 44 saddles, after pooling with another search in this cell", "hops": [{"hop": "the proton moves to another O", "saddles_on_the_way": 2, "H_moves_Å": [1.6], "film's_change": {"furthest_move": "O by 0.51 Å", "move_over_0.5_Å": "1 O", "bonds_broken": "1 In–O", "bonds_made": "1 In–O"}, "saddle": {"its_unstable_mode_moves_most": "H", "hydrogen": [{"nearest_O_Å": 1.193, "next_O_Å": 1.26, "between_those_O_Å": 2.42, "nearest_O's_metals": "In at 2.13 Å (6 O), In at 2.27 Å (6 O), In at 2.44 Å (6 O), In at 2.45 Å (6 O)", "Bader_charge_e": 0.6}], "atoms_within_3.5_Å_of_the_moving_H_xyz": "H 0.00 0.00 0.00; O 0.45 -0.22 -1.08; O -0.31 0.63 1.05; In 0.04 2.12 -0.49; In 1.86 -1.58 -0.26; O -0.03 -2.52 0.24; O -2.52 -0.55 -0.62; In -1.22 -1.97 -1.43; In -2.36 0.10 1.47; O -1.27 1.65 -2.14; In 0.61 0.09 2.99; O 1.92 -1.32 2.00; O 2.07 2.44 -0.28; In 0.24 0.40 -3.26; O -1.08 -1.28 2.88", "imaginary_wavenumber_cm⁻¹": 948}, "end": {"hydrogen_is": "a hydroxyl", "hydrogen": [{"nearest_O_Å": 0.975, "next_O_Å": 2.18, "between_those_O_Å": 3.03, "nearest_O's_metals": "In at 2.17 Å (6 O), In at 2.28 Å (6 O), In at 2.33 Å (6 O)", "Bader_charge_e": 0.57}]}, "end_over_the_start_eV": {"r²SCAN": 0.46, "HSE06": 0.55, "DD-PBE0": 0.55, "HISS": 0.67, "HSE06, relaxed": 0.56}, "barrier_eV": {"r²SCAN": 0.72, "HSE06": 0.82, "DD-PBE0": 0.82, "HISS": 0.99}, "barrier's_range_across_methods": {"eV": 0.27, "percent_of_their_mean": 32}, "zero-point_change_eV": -0.16, "rates": {"100 °C": {"prefactor_THz": 1700.0, "log10_of_the_rate_per_second": {"r²SCAN": 5.5, "HSE06": 4.2, "DD-PBE0": 4.1, "HISS": 1.9}, "range_in_decades": 3.7, "H's_rate_over_D's": 4.7}, "250 °C": {"prefactor_THz": 420.0, "log10_of_the_rate_per_second": {"r²SCAN": 7.7, "HSE06": 6.7, "DD-PBE0": 6.7, "HISS": 5.1}, "range_in_decades": 2.6, "H's_rate_over_D's": 3.0}, "400 °C": {"prefactor_THz": 210.0, "log10_of_the_rate_per_second": {"r²SCAN": 8.9, "HSE06": 8.2, "DD-PBE0": 8.2, "HISS": 6.9}, "range_in_decades": 2.0, "H's_rate_over_D's": 2.4}}, "notes": ["At the saddle, relaxing in HSE06 led to another structure, with a move of 0.5 Å, so that has no value."]}, {"hop": "the proton moves to another O", "saddles_on_the_way": 1, "H_moves_Å": [2.55], "film's_change": {"furthest_move": "O by 0.56 Å", "move_over_0.5_Å": "1 O", "bonds_broken": "2 In–O", "bonds_made": "1 In–O and 1 Sn–O"}, "saddle": {"its_unstable_mode_moves_most": "H", "hydrogen": [{"nearest_O_Å": 1.216, "next_O_Å": 1.24, "between_those_O_Å": 2.43, "nearest_O's_metals": "In at 2.15 Å (5 O), In at 2.26 Å (6 O), In at 2.41 Å (6 O), In at 2.59 Å (6 O)", "Bader_charge_e": 0.59}], "atoms_within_3.5_Å_of_the_moving_H_xyz": "H 0.00 0.00 0.00; O -1.05 -0.38 0.48; O 1.18 0.19 -0.30; In 0.96 -0.68 1.77; In 0.37 0.85 -2.17; O -0.94 2.15 -1.22; O -1.42 -0.49 -2.24; In -1.41 -2.24 -0.55; O 0.51 1.30 2.31; O 1.45 -2.31 0.51; In -0.77 2.74 0.89; In -2.69 0.90 -1.07; In 2.16 -1.81 -1.40; In -2.15 -0.88 2.39; O -0.35 -1.88 2.89; O 1.81 -0.47 -2.94", "imaginary_wavenumber_cm⁻¹": 1003}, "end": {"hydrogen_is": "a hydroxyl", "hydrogen": [{"nearest_O_Å": 0.986, "next_O_Å": 1.78, "between_those_O_Å": 2.76, "nearest_O's_metals": "In at 2.19 Å (5 O), In at 2.22 Å (6 O), In at 2.23 Å (6 O)", "Bader_charge_e": 0.6}]}, "end_over_the_start_eV": {"r²SCAN": 0.53, "HSE06": 0.6, "DD-PBE0": 0.6, "HISS": 0.69, "HSE06, relaxed": 0.6}, "barrier_eV": {"r²SCAN": 0.87, "HSE06": 1.0, "DD-PBE0": 1.0, "HISS": 1.18, "HSE06, relaxed": 1.0}, "barrier's_range_across_methods": {"eV": 0.31, "percent_of_their_mean": 31}, "zero-point_change_eV": -0.18, "rates": {"100 °C": {"prefactor_THz": 3800.0, "log10_of_the_rate_per_second": {"r²SCAN": 3.9, "HSE06": 2.1, "DD-PBE0": 2.1, "HISS": -0.3, "HSE06, relaxed": 2.0}, "range_in_decades": 4.2, "H's_rate_over_D's": 5.4}, "250 °C": {"prefactor_THz": 800.0, "log10_of_the_rate_per_second": {"r²SCAN": 6.5, "HSE06": 5.3, "DD-PBE0": 5.3, "HISS": 3.6, "HSE06, relaxed": 5.2}, "range_in_decades": 3.0, "H's_rate_over_D's": 3.2}, "400 °C": {"prefactor_THz": 370.0, "log10_of_the_rate_per_second": {"r²SCAN": 8.1, "HSE06": 7.1, "DD-PBE0": 7.1, "HISS": 5.8, "HSE06, relaxed": 7.1}, "range_in_decades": 2.3, "H's_rate_over_D's": 2.5}}}, {"hop": "the proton moves to another O", "saddles_on_the_way": 1, "H_moves_Å": [2.38], "film's_change": {"furthest_move": "O by 0.72 Å", "move_over_0.5_Å": "2 O", "bonds_broken": "2 In–O", "bonds_made": "1 In–O and 1 Sn–O"}, "saddle": {"its_unstable_mode_moves_most": "H", "hydrogen": [{"nearest_O_Å": 1.192, "next_O_Å": 1.28, "between_those_O_Å": 2.43, "nearest_O's_metals": "In at 2.10 Å (6 O), In at 2.13 Å (6 O), In at 2.26 Å (6 O)", "Bader_charge_e": 0.59}], "atoms_within_3.5_Å_of_the_moving_H_xyz": "H 0.00 0.00 0.00; O -0.90 0.64 -0.44; O 0.97 -0.84 0.00; In 0.04 -0.47 -2.00; In -1.20 1.65 1.37; O -1.68 -1.71 0.81; In 0.36 -1.84 1.82; O 0.07 0.10 2.62; O 1.68 1.20 -1.66; O 0.81 2.45 1.24; In -2.90 -0.40 -0.60; In 2.96 -0.09 -0.58; O -1.82 -1.47 -2.15; In 1.19 3.15 -0.76", "imaginary_wavenumber_cm⁻¹": 1002}, "end": {"hydrogen_is": "a hydroxyl", "hydrogen": [{"nearest_O_Å": 1.067, "next_O_Å": 1.41, "between_those_O_Å": 2.47, "nearest_O's_metals": "In at 2.12 Å (6 O), In at 2.13 Å (6 O), In at 2.22 Å (6 O)", "Bader_charge_e": 0.62}]}, "end_over_the_start_eV": {"r²SCAN": 0.71, "HSE06": 0.76, "DD-PBE0": 0.76, "HISS": 0.89, "HSE06, relaxed": 0.75}, "barrier_eV": {"r²SCAN": 1.01, "HSE06": 1.09, "DD-PBE0": 1.09, "HISS": 1.23, "HSE06, relaxed": 1.07}, "barrier's_range_across_methods": {"eV": 0.22, "percent_of_their_mean": 20}, "zero-point_change_eV": -0.15, "rates": {"100 °C": {"prefactor_THz": 1500.0, "log10_of_the_rate_per_second": {"r²SCAN": 1.5, "HSE06": 0.5, "DD-PBE0": 0.5, "HISS": -1.5, "HSE06, relaxed": 0.7}, "range_in_decades": 3.0, "H's_rate_over_D's": 5.0}, "250 °C": {"prefactor_THz": 360.0, "log10_of_the_rate_per_second": {"r²SCAN": 4.8, "HSE06": 4.1, "DD-PBE0": 4.1, "HISS": 2.7, "HSE06, relaxed": 4.2}, "range_in_decades": 2.1, "H's_rate_over_D's": 3.1}, "400 °C": {"prefactor_THz": 180.0, "log10_of_the_rate_per_second": {"r²SCAN": 6.7, "HSE06": 6.1, "DD-PBE0": 6.1, "HISS": 5.0, "HSE06, relaxed": 6.2}, "range_in_decades": 1.7, "H's_rate_over_D's": 2.4}}}, {"hop": "the proton moves to another O", "saddles_on_the_way": 1, "at_the_highest": "H turns on its O", "H_moves_Å": [3.55], "film's_change": {"furthest_move": "O by 0.78 Å", "move_over_0.5_Å": "2 O", "bonds_broken": "1 In–O", "bonds_made": "1 In–O and 1 Sn–O"}, "saddle": {"its_unstable_mode_moves_most": "H", "hydrogen": [{"nearest_O_Å": 0.968, "next_O_Å": 2.22, "between_those_O_Å": 3.11, "nearest_O's_metals": "In at 2.16 Å (6 O), In at 2.23 Å (6 O), In at 2.58 Å (6 O)", "Bader_charge_e": 0.54}], "atoms_within_3.5_Å_of_the_moving_H_xyz": "H 0.00 0.00 0.00; O -0.96 -0.09 -0.06; O 2.02 0.23 -0.89; In 1.11 1.98 0.07; In -0.71 -2.02 -1.00; O 0.20 1.36 2.11; In -1.87 0.78 1.78; O -0.22 2.46 -1.46; O 0.13 -1.06 -2.71; O 1.04 -2.83 0.43; In -2.21 1.66 -1.49; In 2.53 -2.01 -0.74; O -2.20 2.56 0.49", "imaginary_wavenumber_cm⁻¹": 205}, "end": {"hydrogen_is": "a hydroxyl", "hydrogen": [{"nearest_O_Å": 0.986, "next_O_Å": 2.03, "between_those_O_Å": 2.98, "nearest_O's_metals": "In at 2.17 Å (6 O), In at 2.29 Å (6 O), In at 2.31 Å (6 O)", "Bader_charge_e": 0.61}]}, "end_over_the_start_eV": {"r²SCAN": 0.5, "HSE06": 0.56, "DD-PBE0": 0.55, "HISS": 0.65, "HSE06, relaxed": 0.56}, "barrier_eV": {"r²SCAN": 1.17, "HSE06": 1.25, "DD-PBE0": 1.25, "HISS": 1.38, "HSE06, relaxed": 1.24}, "barrier's_range_across_methods": {"eV": 0.21, "percent_of_their_mean": 17}, "zero-point_change_eV": -0.06, "rates": {"100 °C": {"prefactor_THz": 67.0, "log10_of_the_rate_per_second": {"r²SCAN": -1.9, "HSE06": -3.0, "DD-PBE0": -3.1, "HISS": -4.8, "HSE06, relaxed": -3.0}, "range_in_decades": 2.9, "H's_rate_over_D's": 1.3}, "250 °C": {"prefactor_THz": 56.0, "log10_of_the_rate_per_second": {"r²SCAN": 2.5, "HSE06": 1.7, "DD-PBE0": 1.7, "HISS": 0.4, "HSE06, relaxed": 1.8}, "range_in_decades": 2.1, "H's_rate_over_D's": 1.2}, "400 °C": {"prefactor_THz": 52.0, "log10_of_the_rate_per_second": {"r²SCAN": 5.0, "HSE06": 4.4, "DD-PBE0": 4.4, "HISS": 3.4, "HSE06, relaxed": 4.4}, "range_in_decades": 1.6, "H's_rate_over_D's": 1.2}}}]}, {"charge": "−1", "start": {"hydrogen_is": "H on metal", "hydrogen": [{"nearest_O_Å": 2.383, "its_metals": "In at 1.82 Å (4 O), In at 1.92 Å (5 O)", "Bader_charge_e": -0.4}]}, "search": "22 relaxations at neighbouring places, 12 NEBs and 17 saddles", "ionising": "It can give electrons to the conduction band, as it becomes a hydroxyl. In r²SCAN the lowest such way found has its top 0.64 eV over the start. That is only an upper bound, and has no rate, since the band lies well over its true edge at this k-point. That way is lower than any hop that was found at this charge, so in r²SCAN it would probably ionise first.", "hops": [{"hop": "H moves among the metals", "saddles_on_the_way": 2, "H_moves_Å": [2.9], "film's_change": {"furthest_move": "O by 0.95 Å", "move_over_0.5_Å": "3 O and 1 In", "bonds_broken": "4 In–O", "bonds_made": "3 In–O"}, "saddle": {"its_unstable_mode_moves_most": "H", "hydrogen": [{"nearest_O_Å": 2.279, "its_metals": "In at 1.77 Å (5 O)", "Bader_charge_e": -0.32}], "atoms_within_3.5_Å_of_the_moving_H_xyz": "H 0.00 0.00 0.00; In -0.53 -0.03 -1.69; O 1.56 -1.66 0.01; O -0.89 2.01 -0.93; O 0.38 -0.37 2.37; O -1.83 -1.77 -0.99; In 2.56 -0.53 -1.46; In -1.65 2.35 1.07; In -1.53 -1.22 2.38; O 0.58 -1.72 -2.52; Sn 2.11 -1.31 1.93; O 0.41 2.83 1.54; O 2.23 1.70 -1.68; In 0.97 3.14 -0.62; O 3.03 0.49 1.62; O -2.05 0.91 2.67", "imaginary_wavenumber_cm⁻¹": 269}, "end": {"hydrogen_is": "H on metal", "hydrogen": [{"nearest_O_Å": 2.369, "its_metals": "In at 1.92 Å (5 O), In at 2.31 Å (6 O), In at 2.40 Å (6 O)", "Bader_charge_e": -0.47}]}, "end_over_the_start_eV": {"r²SCAN": 0.29, "HSE06": 0.24, "DD-PBE0": 0.25, "HISS": 0.21, "HSE06, relaxed": 0.21}, "barrier_eV": {"r²SCAN": 0.85, "HSE06": 0.78, "DD-PBE0": 0.79, "HISS": 0.74, "HSE06, relaxed": 0.76}, "barrier's_range_across_methods": {"eV": 0.11, "percent_of_their_mean": 14}, "zero-point_change_eV": -0.02, "rates": {"100 °C": {"prefactor_THz": 4.1, "log10_of_the_rate_per_second": {"HSE06": 2.0, "DD-PBE0": 1.9, "HISS": 2.6, "HSE06, relaxed": 2.3}, "range_in_decades": 0.6, "H's_rate_over_D's": 1.6}, "250 °C": {"prefactor_THz": 3.7, "log10_of_the_rate_per_second": {"HSE06": 5.0, "DD-PBE0": 4.9, "HISS": 5.4, "HSE06, relaxed": 5.2}, "range_in_decades": 0.5, "H's_rate_over_D's": 1.4}, "400 °C": {"prefactor_THz": 3.6, "log10_of_the_rate_per_second": {"HSE06": 6.7, "DD-PBE0": 6.6, "HISS": 7.0, "HSE06, relaxed": 6.8}, "range_in_decades": 0.4, "H's_rate_over_D's": 1.3}}, "notes": ["At the saddle, in r²SCAN, the highest filled level lies over the conduction edge or within 0.3 eV of it, so in a larger cell the band may take its electrons."]}, {"hop": "H moves among the metals", "saddles_on_the_way": 1, "H_moves_Å": [3.23], "film's_change": {"furthest_move": "O by 0.85 Å", "move_over_0.5_Å": "3 O", "bonds_broken": "1 In–O", "bonds_made": "3 In–O"}, "saddle": {"its_unstable_mode_moves_most": "H", "hydrogen": [{"nearest_O_Å": 2.059, "its_metals": "In at 1.71 Å (5 O), In at 1.84 Å (5 O)", "Bader_charge_e": -0.4}], "atoms_within_3.5_Å_of_the_moving_H_xyz": "H 0.00 0.00 0.00; In 1.51 0.08 0.80; In -1.75 0.34 0.44; O -0.93 1.06 -1.50; O -1.53 -1.50 -0.74; O 0.08 -1.03 2.10; O 2.15 0.24 -1.34; O 1.02 2.40 0.44; In -0.49 -0.91 -2.47; In -0.13 -2.67 0.77; In 0.93 2.07 -1.78; O 2.06 -2.00 0.37; O -2.00 2.26 1.30", "imaginary_wavenumber_cm⁻¹": 126}, "end": {"hydrogen_is": "H on metal", "hydrogen": [{"nearest_O_Å": 2.167, "its_metals": "In at 1.81 Å (5 O), In at 2.18 Å (5 O), In at 2.27 Å (6 O), In at 2.28 Å (6 O)", "Bader_charge_e": -0.47}]}, "end_over_the_start_eV": {"r²SCAN": 0.52, "HSE06": 0.61, "DD-PBE0": 0.6, "HISS": 0.76, "HSE06, relaxed": 0.59}, "barrier_eV": {"r²SCAN": 1.0, "HSE06": 1.08, "DD-PBE0": 1.08, "HISS": 1.26, "HSE06, relaxed": 1.08}, "barrier's_range_across_methods": {"eV": 0.26, "percent_of_their_mean": 24}, "zero-point_change_eV": -0.04, "rates": {"100 °C": {"prefactor_THz": 40.0, "log10_of_the_rate_per_second": {"r²SCAN": 0.1, "HSE06": -1.0, "DD-PBE0": -1.0, "HISS": -3.4, "HSE06, relaxed": -0.9}, "range_in_decades": 3.5, "H's_rate_over_D's": 0.9}, "250 °C": {"prefactor_THz": 42.0, "log10_of_the_rate_per_second": {"r²SCAN": 4.0, "HSE06": 3.2, "DD-PBE0": 3.2, "HISS": 1.5, "HSE06, relaxed": 3.3}, "range_in_decades": 2.5, "H's_rate_over_D's": 0.9}, "400 °C": {"prefactor_THz": 44.0, "log10_of_the_rate_per_second": {"r²SCAN": 6.2, "HSE06": 5.5, "DD-PBE0": 5.5, "HISS": 4.2, "HSE06, relaxed": 5.6}, "range_in_decades": 2.0, "H's_rate_over_D's": 1.0}}}]}], "note_on_the_runs": "A run of rough relaxations has up to four, with the time of all and the steps of the longest.", "run_times": ["rough r²SCAN relaxations of a search, in our DFT code, 10 runs (154 atoms): 170 to 1,984 s each on 4 vCPUs (AMD EPYC, Intel Xeon).", "rough r²SCAN bands, with their saddles and descents, in our DFT code, 42 runs (154 atoms): 320 to 5,955 s each on 4 vCPUs (AMD EPYC, Intel Xeon).", "r²SCAN saddle search and single point, in our DFT code, 8 runs (154 atoms): 193 to 489 s each on 8 vCPUs (AMD EPYC, Intel Xeon).", "a rough r²SCAN saddle and its descents, in our DFT code (154 atoms): 237 s on 4 vCPUs (AMD EPYC).", "single points in HSE06, DD-PBE0, HISS, with the search for lower states, in our DFT code, 12 runs (154 atoms): 36 to 94 s each on one H100.", "HSE06 saddle search and single point, in our DFT code, 6 runs (154 atoms): 27 to 41 s each on one H100.", "r²SCAN relaxation and single point, in our DFT code, 6 runs (154 atoms): 175 to 550 s each on 8 vCPUs (AMD EPYC, Intel Xeon).", "HSE06 relaxation and single point, in our DFT code, 6 runs (154 atoms): 22 to 30 s each on one H100.", "the whole cell's rough r²SCAN force constants, by finite differences, in our DFT code, 8 runs (154 atoms): 147 to 192 s each on one H100."]}